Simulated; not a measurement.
{"title": "Electromigration barriers: the Al adatom on Al3Nb(001)", "crystal": {"formula": "Al3Nb", "structure": "D022", "space group": "I4/mmm (139)", "r²SCAN conventional cell's edges in Å, and its angles": [3.834, 3.834, 8.579, 90.0, 90.0, 90.0]}, "face": "An ideal cut, bare and relaxed, with no search for a reconstruction or segregation. It has Al outermost. Of this plane's 2 ideal cuts it's the lowest in r²SCAN, at the exact composition. Those cuts are all between whole layers. A face with only part of its top layer wasn't among them, and can be lower.", "method": "Plane-wave PAW DFT, in a periodic slab of 80 atoms, 8.6 Å thick, with its lowest layers held, about 15 Å of vacuum and a dipole correction, at the perfect crystal's lattice at 0 K, with no spin–orbit coupling or zero-point energy. The learned potential PET-MAD proposed the starting structures, and gives none of the values. Structures and vibrations are r²SCAN's, without spin, with 0.25 eV of Gaussian smearing and k-points about 0.20 Å⁻¹ apart. Energies are single points on an interpolated mesh that is twice as fine, extrapolated from 0.15 eV of smearing to none, each with a search for lower electronic and magnetic states at 0.29 Å⁻¹. PBEsol and RPBE take those structures, scaled to their own volumes of the crystal. The smooth cutoff's middle is 360 eV in r²SCAN and 360 eV in the others. The vibrations of form 2 were run separately, in 1 minute on an H100, and aren't among its listed runs.", "lab_check": "This method missed its lab check. The main method differed from 11 measured barriers of a metal's own adatom, on faces of Al, Cu, Ir, Rh and W, by 22% on average (9 too high), and gave no value for 1 more. Our limit for passing is 20%. Vacancies, formation energies and compounds' faces are unchecked.", "our_tests": "In r²SCAN, on pure metals, larger slabs moved 47 defects' easiest barriers on average by 5% of their mean size (0.29 eV at most, and 8 by over 10%), their formation energies by 10% (0.22 eV, and 22), and 39 activation energies by 4% (0.28 eV, and 7). Denser k-points moved barriers and activation energies by under 1% on average, and δD's prefactor by up to twofold. Compounds' faces weren't tested so. A search can miss a lower form or route. ", "about": "As this defect travels it carries 1 Al atom with it. A migration barrier is the highest saddle of the lowest route found on which the defect advances without end, over the lowest form that has the same atoms, which needn't lie on that route. How much it carries depends on its number too, so the activation energy adds its formation energy, with atoms taken from or given to the bulk. That is an effective energy at 300 °C, with the chemical potentials that the bulk's single defects set at the exact composition. δD is its number per area in equilibrium, with its vibrations' entropy, times its diffusion coefficient and an atom's volume, on a terrace with no steps or thermal expansion. Neither δD nor the activation energy is given where it forms for under 0.15 eV in this slab, since a face with so cheap a defect wouldn't stay as it was cut. Rates are from classical harmonic transition-state theory, with the forms in equilibrium with each other, and are poor for barriers under about 0.15 eV. All methods use r²SCAN's vibrations of all the free atoms, in which any mode under 1.0 THz counts as that, but for a saddle's unstable one. Diffusion is that of a walk on the listed hops. A hop with no prefactor of its own takes that of r²SCAN's limiting one, and a form with no vibrations of its own takes the entropy of r²SCAN's lowest. The walk's count of parallel paths can be threefold off. The temperatures stand for a working chip, an accelerated test and the hottest step in making its wiring, at zero pressure. The current's force isn't calculated here. Lengths are in Å, volumes in Å³, charges in e and moments in μB. Bader charges are rough, and are left out where the program found their basins unstable.", "search": {"about": "The potential tried the extra atom's hops, alone and in exchange with a neighbour. The defect could have at most two further misplaced atoms or empty sites, within about 5 Å, and no deeper than 1.6 Å. It sought no saddle over 7 eV. r²SCAN screened the likely hops by single points, and refined the lowest routes by climbing-image elastic bands.", "on the potential": {"forms": 2, "elastic bands": 10}, "in r²SCAN": {"single points": 6, "relaxations": 2, "elastic bands": 1}}, "effective formation energy of its lowest form, eV": {"r²SCAN": -0.04, "RPBE": -0.01}, "supercell": [[7.669, -7.669, 0.0], [7.669, 7.669, 0.0], [0.0, 0.0, 24.0]], "top layers of the clean face, in r²SCAN": {"Al": {"mean Bader charge": 0.04, "mean moment": 0.06}}, "forms, with energies over each method's lowest": [{"form": 1, "energy, eV": {"r²SCAN": 0.0, "PBEsol": 0.0, "RPBE": 0.0}, "in r²SCAN": {"parts": [{"part": "Al adatom", "height over the top": 1.78, "straight beneath": "Nb, 3.8 down", "neighbours": {"Al": "4 at 2.61"}, "Bader charge": 0.19}], "structure": {"elements, in order": "Al24Nb8Al41Nb8", "positions": [[7.669, -5.7518, 6.5], [1.9173, 0.0, 6.5], [0.0, 0.0, 8.6447], [3.8345, -1.9173, 6.5], [5.7518, -3.8345, 6.5], [3.8345, -3.8345, 8.6447], [3.8345, 1.9173, 6.5], [5.7518, 0.0, 6.5], [3.8345, 0.0, 8.6447], [11.5036, -1.9173, 6.5], [5.7518, 3.8345, 6.5], [3.8345, 3.8345, 8.6447], [7.669, -1.9173, 6.5], [9.5863, -3.8345, 6.5], [7.669, -3.8345, 8.6447], [7.669, 1.9173, 6.5], [9.5863, 0.0, 6.5], [7.669, 0.0, 8.6447], [7.669, 5.7518, 6.5], [9.5863, 3.8345, 6.5], [7.669, 3.8345, 8.6447], [11.5036, 1.9173, 6.5], [13.4208, 0.0, 6.5], [11.5036, 0.0, 8.6447], [1.9173, 1.9173, 8.6447], [5.7518, -1.9173, 8.6447], [5.7518, 1.9173, 8.6447], [5.7518, 5.7518, 8.6447], [9.5863, -1.9173, 8.6447], [9.5863, 1.9173, 8.6447], [1.9173, -1.9173, 8.6447], [5.7518, -5.7518, 8.6447], [1.9151, -0.0002, 10.7947], [7.6695, -5.7492, 10.8177], [1.922, 1.9136, 12.9888], [7.6681, -5.7987, 15.1282], [1.962, 0.0005, 15.0528], [5.7544, -3.8349, 10.8178], [3.8345, -1.9201, 10.7945], [5.7469, -1.9133, 12.9888], [3.8337, -1.874, 15.0533], [5.7047, -3.833, 15.1283], [5.7537, 0.0002, 10.7947], [3.8344, 1.9201, 10.7946], [5.744, 1.9108, 12.9547], [3.835, 1.8739, 15.0536], [5.7067, -0.0007, 15.0529], [5.7516, 3.8347, 10.797], [11.5038, -1.9192, 10.7947], [5.7455, 5.7592, 12.9548], [11.503, -1.8724, 15.0526], [5.7569, 3.8356, 15.0508], [9.5837, -3.834, 10.8177], [7.6686, -1.9196, 10.8178], [9.5901, -1.9122, 12.9886], [7.6704, -1.8697, 15.1283], [9.6336, -3.8352, 15.1282], [9.5836, 0.0, 10.7945], [7.6688, 1.9171, 10.797], [9.5929, 1.9096, 12.9548], [7.6675, 1.9222, 15.0509], [9.6296, 0.0008, 15.0534], [9.5864, 3.8342, 10.7971], [7.6693, 5.7517, 10.7971], [1.9248, -1.9111, 12.9547], [7.6705, 5.7464, 15.0512], [9.5811, 3.8329, 15.0512], [13.4238, 0.0, 10.7945], [11.5035, 1.9193, 10.7948], [5.7482, -5.7565, 12.9889], [11.5044, 1.8722, 15.0535], [13.3779, -0.0011, 15.0538], [0.0, 3.8346, 16.8448], [0.0012, -0.0053, 12.973], [3.8294, -3.8357, 12.9732], [3.8342, -0.0001, 12.8879], [3.8397, 3.8356, 12.9729], [7.6691, -3.8342, 13.0168], [7.6679, 0.0054, 12.9729], [7.669, 3.8343, 12.9389], [11.5038, 0.0, 12.8881]]}}}, {"form": 2, "energy, eV": {"r²SCAN": 0.05, "PBEsol": 0.1, "RPBE": 0.11}, "in r²SCAN": {"parts": [{"part": "Al adatom", "height over the top": 1.84, "straight beneath": "Al, 3.7 down", "neighbours": {"Al": "4 at 2.61"}}], "its vibrations' entropy over form 1's, in k": -0.6, "its share of these defects at 300 °C": 0.17}}], "hops, with energies likewise": [{"hop": 1, "from form": 2, "to form": 2, "moves": ["Al goes 2.55 Å, from Al's site to off the sites", "Al goes 2.55 Å, from off the sites to Al's site"], "saddle, eV": {"r²SCAN": 0.72, "PBEsol": 0.79, "RPBE": 0.67}, "r²SCAN Vineyard prefactor from form 1, THz": 1.8}], "directions": {"in any direction": {"the hops in one period of r²SCAN's route, each in some orientation and sense": [1], "limiting hop": {"r²SCAN": 1, "PBEsol": 1, "RPBE": 1}, "migration barrier, eV": {"r²SCAN": 0.72, "PBEsol": 0.79, "RPBE": 0.67, "spread": "0.11 eV, or 15% of their mean size"}, "form 1 isn't on this route, whose barrier from its own lowest form is, in eV": {"r²SCAN": 0.67, "PBEsol": 0.69, "RPBE": 0.56}, "rates": {"r²SCAN unstable mode, i THz": 0.3, "r²SCAN Vineyard prefactor from form 1, in the fixed cell, THz": 1.8, "log10 of the passages over one such saddle each way, per second, over the number of defects in the lowest form": {"100 °C": {"r²SCAN": 2.6, "PBEsol": 1.6, "RPBE": 3.2, "spread": 1.6}, "300 °C": {"r²SCAN": 6.0, "PBEsol": 5.4, "RPBE": 6.3, "spread": 0.9}, "400 °C": {"r²SCAN": 6.9, "PBEsol": 6.4, "RPBE": 7.2, "spread": 0.8}}}, "log10 of the defect's own diffusion coefficient at 300 °C, in cm²/s": {"r²SCAN": -9.0, "PBEsol": -9.5, "RPBE": -8.5}, "limiting saddle, in r²SCAN": {"moving atoms": [{"element": "Al", "off the straight line": 0.06, "neighbours": {"Al": "2 at 2.53, 1 at 2.61, 1 at 2.83"}}, {"element": "Al", "off the straight line": 0.05, "neighbours": {"Al": "2 at 2.53, 1 at 2.61, 1 at 2.78"}}], "structure": {"elements, in order": "Al24Nb8Al41Nb8", "positions": [[7.669, -5.7518, 6.5], [1.9173, 0.0, 6.5], [0.0, 0.0, 8.6447], [3.8345, -1.9173, 6.5], [5.7518, -3.8345, 6.5], [3.8345, -3.8345, 8.6447], [3.8345, 1.9173, 6.5], [5.7518, 0.0, 6.5], [3.8345, 0.0, 8.6447], [11.5036, -1.9173, 6.5], [5.7518, 3.8345, 6.5], [3.8345, 3.8345, 8.6447], [7.669, -1.9173, 6.5], [9.5863, -3.8345, 6.5], [7.669, -3.8345, 8.6447], [7.669, 1.9173, 6.5], [9.5863, 0.0, 6.5], [7.669, 0.0, 8.6447], [7.669, 5.7518, 6.5], [9.5863, 3.8345, 6.5], [7.669, 3.8345, 8.6447], [11.5036, 1.9173, 6.5], [13.4208, 0.0, 6.5], [11.5036, 0.0, 8.6447], [1.9173, 1.9173, 8.6447], [5.7518, -1.9173, 8.6447], [5.7518, 1.9173, 8.6447], [5.7518, 5.7518, 8.6447], [9.5863, -1.9173, 8.6447], [9.5863, 1.9173, 8.6447], [1.9173, -1.9173, 8.6447], [5.7518, -5.7518, 8.6447], [1.9318, 0.0035, 10.8217], [7.6968, -5.7518, 10.8131], [1.9761, 1.9173, 13.1424], [7.7132, -5.7518, 15.1086], [1.9211, -0.159, 15.1139], [5.7596, -3.845, 10.7844], [3.8345, -1.9257, 10.7973], [5.7595, -1.9497, 12.9143], [3.8306, -2.0182, 14.9896], [5.7708, -3.8662, 15.0186], [5.7375, 0.0037, 10.8196], [3.834, 1.9172, 10.8742], [5.6937, 1.9173, 13.1241], [5.0845, 1.9174, 16.3734], [5.7579, -0.1706, 15.1123], [5.7375, 3.8308, 10.8196], [11.5035, -1.9088, 10.7973], [5.7594, 5.7843, 12.9142], [11.4996, -1.8163, 14.9898], [5.7579, 4.0053, 15.1124], [9.6009, -3.838, 10.8218], [7.669, -1.9176, 10.7887], [9.5785, -1.8857, 12.9137], [7.6746, -1.9183, 15.0157], [9.5901, -3.6754, 15.114], [9.5782, 0.0099, 10.7833], [7.6421, 1.9173, 10.8101], [9.5685, 1.9173, 12.9178], [7.6133, 1.9173, 15.095], [9.5628, 0.0393, 15.0164], [9.5782, 3.8246, 10.7833], [7.669, 5.7521, 10.7886], [1.9095, -1.9488, 12.9137], [7.6746, 5.7529, 15.0157], [9.5629, 3.7953, 15.0164], [13.4287, 0.0105, 10.7843], [11.5034, 1.9173, 10.783], [5.7676, -5.7518, 12.9196], [11.5047, 1.9173, 15.0208], [13.4397, 0.0317, 15.0187], [2.4755, 1.9173, 16.4574], [0.0143, 0.0048, 12.9542], [3.8331, -3.864, 12.9117], [3.8356, -0.0729, 12.9865], [3.8356, 3.9074, 12.9865], [7.6834, -3.8393, 12.9543], [7.6542, 0.0047, 12.9493], [7.6542, 3.8299, 12.9494], [11.5022, 0.0296, 12.9117]]}}}}, "for reference, copper's adatom on (111), calculated alike": {"migration barrier, eV": {"r²SCAN": 0.05, "PBEsol": 0.05, "RPBE": 0.05}, "activation energy, with its formation, eV": {"r²SCAN": 0.94, "PBEsol": 0.99, "RPBE": 0.75}}, "doubts": ["In r²SCAN the Al vacancy on (001) forms for under 0.15 eV, so in equilibrium this face wouldn't stay as it was cut.", "Some of these results are doubtful; see the notes after them."], "notes_on_the_results": {"doubts": ["In r²SCAN the Al adatom on (001) forms for under 0.15 eV, so in equilibrium this face wouldn't stay as it was cut."]}, "run_times": ["r²SCAN relaxation of the crystal, and its stresses in each functional, in the DFT code (4 atoms): 45 s on 16 vCPUs (AMD EPYC).", "r²SCAN relaxation of the clean face in the DFT code (10 atoms): 4 s on 16 vCPUs (AMD EPYC).", "r²SCAN relaxation (80 atoms): 14 s on 16 vCPUs (Intel Xeon 6975P-C).", "r²SCAN single point, with a search for lower electronic states, in the DFT code, 4 runs (80 to 81 atoms): 27 to 67 s each on one H100.", "PBEsol single point, with a search for lower electronic states, in the DFT code, 4 runs (80 to 81 atoms): 12 to 22 s each on one H100.", "RPBE single point, with a search for lower electronic states, in the DFT code, 4 runs (80 to 81 atoms): 13 to 15 s each on one H100.", "r²SCAN vibrations in the DFT code, 2 runs (80 to 81 atoms): 19 to 40 s each on one H100.", "search for forms and paths on a learned potential (81 atoms): 213 s on 16 vCPUs (AMD EPYC).", "r²SCAN single points on proposed structures in the DFT code (81 atoms): 78 s on 16 vCPUs (AMD EPYC).", "r²SCAN relaxation, 2 runs (81 atoms): 11 to 13 s each on one H100.", "r²SCAN climbing-image elastic band in the DFT code (81 atoms): 24 s on one H100.", "r²SCAN vibrations, for some of the atoms, in the DFT code, 2 runs (81 atoms): 57 to 64 s each on one H100."]}